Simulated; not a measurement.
{"formula": "LaCuOTe", "space_group": "P4/nmm", "property": "relaxed structure and ground state", "method": {"name": "AM05", "program": "VASP 6.6.1", "in_general": "The crystal is relaxed with density functional theory in VASP, a plane-wave PAW code, using AM05, a GGA functional, with spin. DFT starts from a learned potential's guess (PET-MAD or PET-OMat) where that lies near the starting structure, and from the starting structure too where the guess goes far. A few collinear magnetic orders are tried wherever a moment survives, and the relaxation keeps the starting symmetry unless such an order lowers it. All this is at 0 K, for perfectly ordered crystals, without zero-point energy, spin–orbit coupling, a Hubbard U or long-range dispersion forces. VASP gives the energies, forces and stresses, and our own optimiser moves the atoms and the cell, with the stress corrected for the finite cutoff.", "caveats": ["Spin–orbit coupling, which is left out, may narrow this gap. In our tests on 257 tellurides, pooled over methods from PBE and r²SCAN to hybrids and G₀W₀, it took 0.2 eV off the gap in the median, and up to 0.6."]}, "values": {"volume_Å3_per_atom": 19.71, "density_g_per_cm3": 7.29, "band_gap_eV": 1.08, "least_direct_gap_eV": 1.08, "magnetic_order": "none"}, "structure": {"origin_choice": 2, "cell": {"a": 4.135, "c": 9.22}, "sites": [["La", "2c", 0.25, 0.25, 0.3721], ["Cu", "2a", 0.75, 0.25, 0], ["O", "2b", 0.75, 0.25, 0.5], ["Te", "2c", 0.25, 0.25, 0.8251]], "relaxed_in": "AM05", "starting_structure": "a calculated one from the Materials Project", "before_relaxation": {"space_group": "P4/nmm", "origin_choice": 2, "cell": {"a": 4.183, "c": 9.385}, "sites": [["La", "2c", 0.25, 0.25, 0.3737], ["Cu", "2a", 0.75, 0.25, 0], ["O", "2b", 0.75, 0.25, 0.5], ["Te", "2c", 0.25, 0.25, 0.8244]]}}, "notes_on_the_results": {"notes": ["Relaxed LaCuOTe: space group P4/nmm, 8 atoms in the primitive cell, 19.71 Å³ per atom, 7.29 g/cm³", "Neighbours: La has 4 O at 2.38 Å and 4 Te at 3.44 Å [LaO₄Te₄ square antiprism; 1 more Te at 4.18 Å]. Cu has 4 Te at 2.62 Å and 4 Cu at 2.92 Å [CuTe₄ tetrahedron, angles 104 to 112°]. O has 4 La at 2.38 Å. Te has 4 Cu at 2.62 Å and 4 La at 3.44 Å. The shortest La–La distance is 3.76 Å.", "Elemental O couldn't be calculated in AM05, so there is no formation energy.", "Magnetism: no moments survive from a start with parallel spins.", "Band gap (AM05): 1.08 eV, direct, at Γ. Spin–orbit coupling, which is left out, may narrow this gap. In our tests on 257 tellurides, pooled over methods from PBE and r²SCAN to hybrids and G₀W₀, it took 0.2 eV off the gap in the median, and up to 0.6."]}, "run_times": {"this_calculation": ["VASP, AM05 single point, 2 runs (8 atoms): 71 s (128 k-points) and 76 s (32 k-points, spin-polarised, light settings) on 16 vCPUs (AMD EPYC).", "The learned potential PET-OMat, finite-difference Hessian to precondition DFT's relaxation (8 atoms): 11 s on 4 vCPUs (AMD EPYC).", "VASP, AM05 relaxation (8 atoms, 32 k-points, 4 steps): 2.1 min on 16 vCPUs (AMD EPYC).", "VASP, AM05 single point with band energies (8 atoms, 64 k-points, bands at 61 k-points): 88 s on 16 vCPUs (AMD EPYC).", "Together these used 96 vCPU-minutes."]}}